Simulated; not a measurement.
{"formula": "TiMnPt2", "space_group": "Pmmm", "property": "electric field gradients and quadrupole couplings", "method": {"name": "r²SCAN", "program": "dft", "known_error": "These runs use the DFT code's usual PAW data, as the ground state did."}, "notes": ["The gradients are for atoms at rest. Vzz is the tensor's principal value of largest size. A coupling is the size of eQVzz/h, for the isotope's tabulated quadrupole moment Q (Stone, IAEA, INDC(NDS)-0833, 2021).", "Spin–orbit coupling is left out, which can move the gradients at and beside Pt. In our tests it moved some heavy elements' by next to nothing, and Bi's in Bi₂Se₃ by over half.", "We haven't compared a gradient at Pt with measurement, so the known error doesn't cover it.", "The gradients are those of the magnetic state, whose order, uneven filling of the orbitals or slight distortion can give a site a gradient or an asymmetry that the structure's symmetry forbids. Where it makes a site's atoms differ, the largest is given. An NQR line leaves out the hyperfine field of that order, which would split it.", "The remaining notes are on the crystal's structure and ground state.", "r²SCAN can give a metal moments that are too large, or that the real one lacks, and can choose the wrong order."], "caution": "Some of these results are doubtful; see the notes after them.", "values": {"sites": {"Ti": {"Vzz_1e21_V_per_m2": 0.59, "asymmetry": 0.78, "isotope": "49Ti", "quadrupole_coupling_size_MHz": 3.55, "highest_NQR_line_MHz": 0.711}, "Mn": {"Vzz_1e21_V_per_m2": -1.44, "asymmetry": 0.56, "isotope": "55Mn", "quadrupole_coupling_size_MHz": 11.5, "highest_NQR_line_MHz": 3.26}, "Pt": {"Vzz_1e21_V_per_m2": 10.4, "asymmetry": 0.35, "Vzz_axis": "along b"}}}, "structure": {"cell": {"a": 2.819, "b": 3.745, "c": 5.664}, "sites": [["Ti", "1a", 0, 0, 0], ["Mn", "1c", 0, 0, 0.5], ["Pt", "2t", 0.5, 0.5, 0.2531]], "relaxed_in": "r²SCAN", "starting_structure": "a calculated one from the Alexandria database"}, "ground_state": {"method": "r²SCAN", "program": "dft", "energy_above_hull_meV_per_atom": 14, "magnetic_order": "antiferromagnetic"}, "notes_on_the_results": {"notes": ["By Löwdin's projections in the DFT code, Pt's d orbitals hold 9.00 electrons, and dxy + dx²−y² − (dxz + dyz)/2 − dz² is 0.00, with z along the axis of Vzz. These counts move charge from anions to cations, so they compare only between sites with like neighbours, and to about 0.03 electron. A positive imbalance makes Vzz more positive, but uneven p orbitals, which aren't counted, often outweigh it.", "The gradient at Pt is what is left of large parts that cancel.", "At Ti and Mn, a coarser mesh of k-points may change the gradient by up to a quarter, or by 0.04 × 10²¹ V/m² where it is small.", "The remaining notes are on the crystal's structure and ground state.", "The crystal's relaxation began in space group P4/mmm with 4 atoms in the primitive cell, and didn't keep that symmetry.", "Against the structure on which the magnetic orders were first compared, the lowest one's relaxation strains the crystal by up to 15.8%."]}, "run_times": {"this_property": ["r²SCAN single point with electric field gradients (8 atoms, 3,366 k-points, spin-polarised): 58 s on 16 vCPUs (Intel Xeon).", "r²SCAN single point with electric field gradients on a coarser k-mesh as a check (8 atoms, 1,536 k-points, spin-polarised): 87 s on 16 vCPUs (Intel Xeon).", "r²SCAN single point (8 atoms, 1,600 k-points, spin-polarised): 86 s on 16 vCPUs (Intel Xeon).", "Together these used 62 vCPU-minutes."]}}